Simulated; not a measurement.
{"formula": "LaTbNBr3", "space_group": "C2/m", "property": "refractive index and optical absorption", "method": {"name": "r²SCAN+rVV10 by independent particles, moved to HSE06's gap, without excitons, local fields, phonons or spin–orbit coupling", "program": "our DFT code", "known_error": "We have no test with 4f electrons held in the core, and in our tests on 54 other crystals with direct gaps over 1.2 eV, it missed the refractive index measured below the gap by 3% on average."}, "notes": ["The onsets share the error of HSE06's gap. In our tests on six semiconductors with 4f electrons in the core, HSE06's gap was narrower than the measured one, mostly an edge of absorption, by 0.35 eV on average and by up to 0.6.", "Coordinates of k are in the reciprocal axes of the conventional cell.", "The remaining notes are on the crystal's structure and ground state.", "Tb is calculated as trivalent, with its 4f electrons held in the core, so their moment and levels are left out. Its PAW file is pslibrary's, regenerated with an added f projector that was set by agreement with VASP.", "The gap in r²SCAN+rVV10 is usually too narrow, but the 4f levels that are left out, above all Pr's and Tb's, can really lie inside a wide gap, and make the real one narrower still."], "values": {"refractive_index_at_long_wavelengths": 2.07, "electronic_permittivity": 4.3, "refractive_index_at_589_nm": 2.14, "refractive_index_at_589_nm_by_polarisation": {"at 18° from a": 2.11, "along b": 2.13, "at 47° from c": 2.18}, "birefringence_at_long_wavelengths": 0.064, "birefringence_at_589_nm": 0.08, "abbe_number": 21, "onset_of_direct_absorption_at_1_per_μm_eV": 3.49, "onset_above_band_gap_eV": 0.71, "onset_of_direct_absorption_at_10_per_μm_eV": 4.08, "direct_absorption_at_589_nm_per_μm": 0, "efficiency_of_an_ideal_solar_cell_0.5_μm_thick_by_direct_absorption_percent": 1.0}, "structure": {"cell": {"a": 16.838, "b": 4.01, "c": 11.191, "beta": 119.42}, "sites": [["La", "4i", 0.1331, 0, 0.2875], ["Tb", "4i", 0.4171, 0, 0.043], ["N", "4i", 0.43, 0, 0.8513], ["Br", "4i", 0.0589, 0, 0.7525], ["Br", "4i", 0.2232, 0, 0.1104], ["Br", "4i", 0.3432, 0, 0.4829]], "relaxed_in": "r²SCAN+rVV10", "starting_structure": "a calculated one from the Open Quantum Materials Database"}, "ground_state": {"method": "r²SCAN+rVV10", "program": "our DFT code", "energy_above_hull_meV_per_atom": 32, "magnetic_order_without_4f_moments": "none"}, "notes_on_the_results": {"notes": ["Every transition is moved up by 0.67 eV, which makes the least direct gap 3.42 eV, as in HSE06. The band gap in HSE06 is 2.78 eV, and without phonons nothing is absorbed between the two.", "The transition across r²SCAN+rVV10's least direct gap, at the zone-boundary point k = (1, 0, −0.5), is forbidden or nearly so: its Kane energy 2|p|²/m is under 0.01 eV. The first transition at that point whose mean Kane energy is 1 eV or more lies 1.89 eV higher.", "Some polarisation reaches 1 per μm at 3.48 eV, and at 3.66 eV all of them do, a spread of 0.18 eV. The first polarisation lies at 26° from a and the last along b, 90° apart.", "Up to 10 eV, the mean ε₂, smoothed by 0.1 eV, has peaks of 5.2 at 6.4 eV and 6.5 at 8.6 eV.", "Sunlight (AM1.5G) offers 3.3 mA/cm² above the band gap of 2.78 eV, of which a film 500 nm thick on a mirror, with no reflection at its front, absorbs 0.4 by direct transitions. With only the radiative loss of a perfect absorber with that gap, a film's efficiency would be 1.0%. With so indirect a gap a real film also absorbs with a phonon's help, as silicon does, and could be far more efficient.", "Local fields would lower the index and the absorption most for light polarised perpendicular to its layers. In our tests on four layered semiconductors, that index less the one within the layers was 0.2 to 0.6 too high, so a large birefringence may be half the real one, and a small one many times too small or of the wrong sign. The 4f electrons of Tb are held in the core, so every transition from or to them is missing, and the real crystal can absorb light below these onsets. r²SCAN+rVV10 misplaces the f levels of La, so the transitions from or to them are unreliable."]}, "run_times": {"this_property": ["Our DFT code, HSE06 single point with band energies (12 atoms, 36 k-points, bands at 3 k-points): 1.7 min on 16 vCPUs (AMD EPYC).", "Our DFT code, r²SCAN+rVV10 single point with independent-particle optics (12 atoms, 60 k-points, 15-point k-mesh for the optics, 141 bands, k·p interpolation between the k-points): 2.0 min on 4 vCPUs (Intel Xeon).", "Our DFT code, r²SCAN+rVV10 single point with independent-particle optics (12 atoms, 60 k-points, 1 k-point for the optics, 60 empty bands): 91 s on 4 vCPUs (Intel Xeon).", "Together these used 42 vCPU-minutes."]}}